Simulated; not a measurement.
{"formula": "BaBiSbO6", "space_group": "P-31c", "property": "shifts of the vibrations at Γ with pressure", "method": {"name": "harmonic modes at Γ, from force constants by perturbation theory in r²SCAN, in cells with 2% less and more volume, with the shape and atoms relaxed", "program": "The DFT code, with our own scripts for the modes and their slopes", "known_error": "In our tests on 14 insulators without moments, half of 62 measured slopes, all under 10 cm⁻¹ per GPa, were met within 0.4, and nine in ten within 1.1."}, "notes": ["A Grüneisen parameter is −d ln ν/d ln V, and a slope is that times the frequency over the bulk modulus, both at zero pressure and 0 K.", "Under 50 cm⁻¹ neither a Grüneisen parameter nor a slope counts as a value, since a small error in the forces can change them much.", "In our tests, two codes' Grüneisen parameters differed by up to 0.15 for lines above 170 cm⁻¹, and mostly by up to 0.4 for those from 90 to 150, and none under 90 was compared. For a line near 90 cm⁻¹ that pressure softens fast, they were −5.9 and −4.4.", "Polar modes are taken at their transverse frequencies.", "The vibrations are calculated without spin–orbit coupling, which can shift them with such heavy atoms.", "The remaining notes are on the crystal's structure and ground state.", "The gap in r²SCAN is typically 20 to 30% too narrow, by our tests."], "structure": {"cell": {"a": 5.469, "c": 11.574}, "sites": [["Ba", "2b", 0, 0, 0], ["Bi", "2c", "1/3", "2/3", 0.25], ["Sb", "2d", "2/3", "1/3", 0.25], ["O", "12i", 0.0149, 0.39, 0.6507]], "relaxed_in": "r²SCAN", "starting_structure": "a calculated one from the Alexandria database"}, "values": {"highest_mode_slope_cm-1_per_GPa": 5.5, "highest_mode_gruneisen_parameter": 0.67, "least_gruneisen_parameter_of_modes_from_50_cm-1": -0.8, "modes": [{"frequency_cm-1": 49, "symmetry": "Eg", "allowed_in": "Raman", "gruneisen_parameter": null, "slope_cm-1_per_GPa": null, "kinetic_energy_and_motion": "Bi 50%, Sb 28%, O 22%"}, {"frequency_cm-1": 75, "symmetry": "Eu", "allowed_in": "infrared", "gruneisen_parameter": 3.4, "slope_cm-1_per_GPa": 3.2, "kinetic_energy_and_motion": "Ba 99%"}, {"frequency_cm-1": 75, "symmetry": "A2g", "allowed_in": "neither Raman nor infrared", "gruneisen_parameter": 0.9, "slope_cm-1_per_GPa": 0.9, "kinetic_energy_and_motion": "Bi 62%, O 21%, Sb 17%"}, {"frequency_cm-1": 88, "symmetry": "Eu", "allowed_in": "infrared", "gruneisen_parameter": 3.5, "slope_cm-1_per_GPa": 4.0, "kinetic_energy_and_motion": "Ba 76%"}, {"frequency_cm-1": 105, "symmetry": "A2u", "allowed_in": "infrared", "gruneisen_parameter": 0.7, "slope_cm-1_per_GPa": 1.0, "kinetic_energy_and_motion": "Ba 63%, O 23%"}, {"frequency_cm-1": 120, "symmetry": "A2g", "allowed_in": "neither Raman nor infrared", "gruneisen_parameter": -0.4, "slope_cm-1_per_GPa": -0.6, "kinetic_energy_and_motion": "Sb 59%, Bi 29%"}, {"frequency_cm-1": 120, "symmetry": "A2u", "allowed_in": "infrared", "gruneisen_parameter": -0.1, "slope_cm-1_per_GPa": -0.1, "kinetic_energy_and_motion": "Bi 51%, Sb 39%"}, {"frequency_cm-1": 140, "symmetry": "A1u", "allowed_in": "neither Raman nor infrared", "gruneisen_parameter": 1.1, "slope_cm-1_per_GPa": 2.1, "kinetic_energy_and_motion": "Ba 99%"}, {"frequency_cm-1": 168, "symmetry": "Eu", "allowed_in": "infrared", "gruneisen_parameter": -0.8, "slope_cm-1_per_GPa": -1.8, "kinetic_energy_and_motion": "O 97%"}, {"frequency_cm-1": 179, "symmetry": "Eg", "allowed_in": "Raman", "gruneisen_parameter": -0.31, "slope_cm-1_per_GPa": -0.7, "kinetic_energy_and_motion": "O 95%"}, {"frequency_cm-1": 229, "symmetry": "A2u", "allowed_in": "infrared", "gruneisen_parameter": 0.88, "slope_cm-1_per_GPa": 2.6, "kinetic_energy_and_motion": "O 81%"}, {"frequency_cm-1": 237, "symmetry": "A2g", "allowed_in": "neither Raman nor infrared", "gruneisen_parameter": 0.61, "slope_cm-1_per_GPa": 1.9, "kinetic_energy_and_motion": "O 90%"}, {"frequency_cm-1": 246, "symmetry": "A1u", "allowed_in": "neither Raman nor infrared", "gruneisen_parameter": -0.11, "slope_cm-1_per_GPa": -0.4, "kinetic_energy_and_motion": "O 99%"}, {"frequency_cm-1": 248, "symmetry": "Eu", "allowed_in": "infrared", "gruneisen_parameter": 0.36, "slope_cm-1_per_GPa": 1.1, "kinetic_energy_and_motion": "O 45%, Bi 39%, Sb 16%"}, {"frequency_cm-1": 251, "symmetry": "Eg", "allowed_in": "Raman", "gruneisen_parameter": 0.49, "slope_cm-1_per_GPa": 1.6, "kinetic_energy_and_motion": "O 41%, Bi 40%, Sb 20%"}, {"frequency_cm-1": 259, "symmetry": "A1g", "allowed_in": "Raman", "gruneisen_parameter": 0.13, "slope_cm-1_per_GPa": 0.4, "kinetic_energy_and_motion": "O 100%"}, {"frequency_cm-1": 280, "symmetry": "Eu", "allowed_in": "infrared", "gruneisen_parameter": 0.18, "slope_cm-1_per_GPa": 0.7, "kinetic_energy_and_motion": "O 52%, Sb 43%"}, {"frequency_cm-1": 284, "symmetry": "Eg", "allowed_in": "Raman", "gruneisen_parameter": 0.23, "slope_cm-1_per_GPa": 0.8, "kinetic_energy_and_motion": "O 58%, Sb 39%"}, {"frequency_cm-1": 451, "symmetry": "Eu", "allowed_in": "infrared", "gruneisen_parameter": 0.74, "slope_cm-1_per_GPa": 4.3, "kinetic_energy_and_motion": "O 99%; stretches Bi–O"}, {"frequency_cm-1": 456, "symmetry": "Eg", "allowed_in": "Raman", "gruneisen_parameter": 0.76, "slope_cm-1_per_GPa": 4.4, "kinetic_energy_and_motion": "O 99%; stretches Bi–O"}, {"frequency_cm-1": 473, "symmetry": "Eu", "allowed_in": "infrared", "gruneisen_parameter": 0.94, "slope_cm-1_per_GPa": 5.7, "kinetic_energy_and_motion": "O 89%; stretches Sb–O and Bi–O"}, {"frequency_cm-1": 482, "symmetry": "Eg", "allowed_in": "Raman", "gruneisen_parameter": 0.94, "slope_cm-1_per_GPa": 5.8, "kinetic_energy_and_motion": "O 89%; stretches Bi–O and Sb–O"}, {"frequency_cm-1": 504, "symmetry": "Eu", "allowed_in": "infrared", "gruneisen_parameter": 0.82, "slope_cm-1_per_GPa": 5.3, "kinetic_energy_and_motion": "O 99%"}, {"frequency_cm-1": 509, "symmetry": "Eg", "allowed_in": "Raman", "gruneisen_parameter": 0.89, "slope_cm-1_per_GPa": 5.8, "kinetic_energy_and_motion": "O 100%"}, {"frequency_cm-1": 519, "symmetry": "A2u", "allowed_in": "infrared", "gruneisen_parameter": 0.68, "slope_cm-1_per_GPa": 4.5, "kinetic_energy_and_motion": "O 83%; stretches Bi–O"}, {"frequency_cm-1": 550, "symmetry": "A2g", "allowed_in": "neither Raman nor infrared", "gruneisen_parameter": 0.78, "slope_cm-1_per_GPa": 5.5, "kinetic_energy_and_motion": "O 96%; stretches Bi–O"}, {"frequency_cm-1": 568, "symmetry": "A2u", "allowed_in": "infrared", "gruneisen_parameter": 0.77, "slope_cm-1_per_GPa": 5.6, "kinetic_energy_and_motion": "O 90%; stretches Sb–O"}, {"frequency_cm-1": 588, "symmetry": "A1g", "allowed_in": "Raman", "gruneisen_parameter": 0.73, "slope_cm-1_per_GPa": 5.5, "kinetic_energy_and_motion": "O 100%; stretches Bi–O"}, {"frequency_cm-1": 589, "symmetry": "A1u", "allowed_in": "neither Raman nor infrared", "gruneisen_parameter": 0.73, "slope_cm-1_per_GPa": 5.5, "kinetic_energy_and_motion": "O 100%; stretches Bi–O"}, {"frequency_cm-1": 608, "symmetry": "Eu", "allowed_in": "infrared", "gruneisen_parameter": 0.73, "slope_cm-1_per_GPa": 5.7, "kinetic_energy_and_motion": "O 96%; stretches Sb–O"}, {"frequency_cm-1": 613, "symmetry": "Eg", "allowed_in": "Raman", "gruneisen_parameter": 0.76, "slope_cm-1_per_GPa": 6.0, "kinetic_energy_and_motion": "O 96%; stretches Sb–O"}, {"frequency_cm-1": 626, "symmetry": "A2g", "allowed_in": "neither Raman nor infrared", "gruneisen_parameter": 0.75, "slope_cm-1_per_GPa": 6.0, "kinetic_energy_and_motion": "O 82%; stretches Sb–O"}, {"frequency_cm-1": 639, "symmetry": "A1g", "allowed_in": "Raman", "gruneisen_parameter": 0.67, "slope_cm-1_per_GPa": 5.5, "kinetic_energy_and_motion": "O 100%; stretches Sb–O"}, {"frequency_cm-1": 640, "symmetry": "A1u", "allowed_in": "neither Raman nor infrared", "gruneisen_parameter": 0.67, "slope_cm-1_per_GPa": 5.5, "kinetic_energy_and_motion": "O 100%; stretches Sb–O"}], "bulk_modulus_GPa": 78, "percent_change_of_axes_for_1_percent_of_volume": {"a": 0.16, "c": 0.67}}, "ground_state": {"method": "r²SCAN", "program": "dft", "energy_above_hull_meV_per_atom": 3, "magnetic_order": "none"}, "notes_on_the_results": {"notes": ["A separate calculation of its harmonic spectrum, by frozen waves, found no imaginary mode at its own wavevectors."]}, "run_times": {"this_property": ["r²SCAN relaxation in a fixed cell, 7 runs (18 atoms, 196 k-points): from 7 s (2 steps) to 17 s (4 steps) on 16 vCPUs (AMD EPYC), summing to 78 s.", "r²SCAN DFPT Γ-point phonons with their ground state, 3 runs (18 atoms, 75 k-points): 23 to 54 s each on 16 vCPUs, summing to 1.7 min.", "Together these used 48 vCPU-minutes."]}}